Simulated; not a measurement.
{"formula": "PdAgAu6", "space_group": "Amm2", "property": "electric field gradients and quadrupole couplings", "method": {"name": "r²SCAN", "program": "our DFT code", "known_error": "These runs use's own PAW data, which differ from the ground state's."}, "notes": ["The gradients are for atoms at rest. Vzz is the tensor's principal value of largest size. A coupling is the size of eQVzz/h, for the isotope's tabulated quadrupole moment Q (Stone, IAEA, INDC(NDS)-0833, 2021). A site's number counts its element's sites in the structure's order.", "Spin–orbit coupling is left out, which can move the gradients at and beside Au. In our tests it moved some heavy elements' by next to nothing, and Bi's in Bi₂Se₃ by over half."], "caution": "Some of these results are doubtful; see the notes after them.", "values": {"sites": {"Pd": {"Vzz_1e21_V_per_m2": 0.52, "asymmetry": 0.06, "isotope": "105Pd", "quadrupole_coupling_size_MHz": 8.23, "highest_NQR_line_MHz": 2.47}, "Ag": {"Vzz_1e21_V_per_m2": null}, "Au1": {"Vzz_1e21_V_per_m2": -4.61, "asymmetry": 0.86, "Vzz_axis": "along b (towards a neighbouring Pd)", "isotope": "197Au", "quadrupole_coupling_size_MHz": 61.0, "highest_NQR_line_MHz": 34.1}, "Au2": {"Vzz_1e21_V_per_m2": 5.17, "asymmetry": 0.23, "Vzz_axis": "along b (towards a neighbouring Ag)", "isotope": "197Au", "quadrupole_coupling_size_MHz": 68.3, "highest_NQR_line_MHz": 34.5}, "Au3": {"Vzz_1e21_V_per_m2": -4.56, "asymmetry": 0.85, "Vzz_axis": "towards a neighbouring Pd", "isotope": "197Au", "quadrupole_coupling_size_MHz": 60.3, "highest_NQR_line_MHz": 33.6}, "Au4": {"Vzz_1e21_V_per_m2": 5.01, "asymmetry": 0.26, "Vzz_axis": "towards a neighbouring Ag", "isotope": "197Au", "quadrupole_coupling_size_MHz": 66.2, "highest_NQR_line_MHz": 33.5}}}, "structure": {"cell": {"a": 4.8, "b": 5.734, "c": 9.975}, "sites": [["Pd", "2a", 0, 0, 0], ["Ag", "2b", 0.5, 0, 0.3349], ["Au", "2a", 0, 0, 0.5001], ["Au", "2b", 0.5, 0, 0.8367], ["Au", "4d", 0, 0.2499, 0.7501], ["Au", "4e", 0.5, 0.2476, 0.0841]], "relaxed_in": "r²SCAN", "starting_structure": "a calculated one from the Alexandria database"}, "ground_state": {"method": "r²SCAN", "program": "our DFT code", "energy_above_hull_meV_per_atom": 11, "magnetic_order": "none"}, "notes_on_the_results": {"notes": ["In 10²¹ V/m², Vzz comes out as +0.01 (asymmetry 0.05) at Ag. That isn't given as a value, since it changes much with the k-points.", "At Au2, a coarser mesh of k-points changes the gradient by 5%.", "At Au4, a coarser mesh of k-points changes the gradient by 6%.", "By Löwdin's projections in our DFT code, Au1's d orbitals hold 9.78 electrons, and dxy + dx²−y² − (dxz + dyz)/2 − dz² is 0.00, with z along the axis of Vzz; Au2's d orbitals hold 9.78 electrons, and dxy + dx²−y² − (dxz + dyz)/2 − dz² is −0.01, with z along the axis of Vzz; Au4's d orbitals hold 9.78 electrons, and dxy + dx²−y² − (dxz + dyz)/2 − dz² is −0.01, with z along the axis of Vzz. These counts move charge from anions to cations, so they compare only between sites with like neighbours, and to about 0.03 electron. A positive imbalance makes Vzz more positive, but uneven p orbitals, which aren't counted, often outweigh it.", "The gradient at Pd is what is left of large parts that cancel. In our repeats of gradients over 0.3 × 10²¹ V/m² that passed our other checks, our DFT code's and VASP's sizes differed by over a quarter at 3 of 36 sites of Pd.", "The gradient at Au1, Au2, Au3 and Au4 is less sure than the known error says. Those of linear gold(I) were 11 to 38% too small, and those of square-planar gold(III) up to 1.9 mm/s off, most of all where the measured one is near zero.", "At Pd, a coarser mesh of k-points may change the gradient by up to a quarter, or by 0.04 × 10²¹ V/m² where it is small.", "Where the asymmetry is near 1, Vzz's sign and axis say little.", "The remaining notes are on the crystal's structure and ground state.", "The crystal's structure is within 0.1 Å of space group P-6m2.", "The crystal lies 11 meV per atom above another structure of this formula, one from Alexandria in space group P4/mmm."]}, "run_times": {"this_property": ["Our DFT code, r²SCAN single point with electric field gradients (8 atoms, 2,880 k-points): 2.4 min on 4 vCPUs (Intel Xeon).", "Our DFT code, r²SCAN single point with electric field gradients on a coarser k-mesh as a check (8 atoms, 1,344 k-points): 76 s on 4 vCPUs (Intel Xeon).", "Our DFT code, r²SCAN single point (8 atoms, 720 k-points): 44 s on 4 vCPUs (AMD EPYC).", "Together these used 18 vCPU-minutes."]}}